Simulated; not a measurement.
{"formula": "SrAg3Au", "space_group": "Cmcm", "property": "plasma frequency and Fermi velocity", "method": {"name": "r²SCAN", "program": "The DFT code and BoltzTraP2 26.3.1", "known_error": "In our tests on 28 metals, its plasma frequencies missed the measured ones by 13% in the median and were mostly too high, most of all in the magnets Fe and FeSn, at 1.7 and 2.6 times the measured."}, "notes": ["BoltzTraP2 interpolated the bands from 1128 irreducible k-points. The sums over the Fermi surface are at 300 K, without spin–orbit coupling. The plasma frequency is Drude's, unscreened. All electrons are taken to have one mean free path λ, which isn't calculated. Correlations that make electrons heavier are left out."], "structure": {"cell": {"a": 6.028, "b": 12.649, "c": 5.994}, "sites": [["Sr", "4c", 0, 0.2468, 0.25], ["Ag", "4c", 0, 0.863, 0.25], ["Ag", "8e", 0.2571, 0, 0], ["Au", "4c", 0, 0.6497, 0.25]], "relaxed_in": "r²SCAN", "starting_structure": "a calculated one from the Alexandria database"}, "values": {"plasma_frequency_eV": 4.88, "rms_fermi_velocity_1e5_m_per_s": 7.25, "resistivity_times_mean_free_path_1e-16_ohm_m2": 16.5, "lowest_plasma_frequency_eV": 4.68, "highest_plasma_frequency_eV": 5.24, "resistivity_times_mean_free_path_along_best_axis_1e-16_ohm_m2": 13.6, "resistivity_times_mean_free_path_along_worst_axis_1e-16_ohm_m2": 19.2}, "ground_state": {"method": "r²SCAN", "program": "dft", "energy_above_hull_meV_per_atom": 61, "magnetic_order": "none"}, "notes_on_the_results": {"notes": ["The plasma frequency is 5.24 eV along b, 4.70 along c and 4.68 along a, with a root mean square of 4.88. On their own k-mesh, these sums have 0.40 states per eV and atom at the Fermi level.", "The resistivity times λ is 13.6 × 10⁻¹⁶ Ω m² along b, 17.7 along c and 19.2 along a, with a harmonic mean of 16.5."]}, "run_times": {"this_property": ["r²SCAN single point with band energies, 8 runs (10 atoms, 200 k-points): from 10 s (bands at 69 k-points) to 49 s (bands at 320 k-points) on 16 vCPUs (Intel Xeon), summing to 3.5 min.", "BoltzTraP2, band interpolation and Boltzmann transport, 4 runs (10 atoms, 6 bands): from 10 s (400 irreducible k-points) to 13 s (1,128 irreducible k-points) on 4 vCPUs (AMD EPYC), summing to 47 s.", "Together these used 58 vCPU-minutes."]}}